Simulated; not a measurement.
{"formula": "Ca3AlP3", "space_group": "Pnma", "property": "point defect", "of": {"defect": "interstitial H"}, "method": {"name": "r²SCAN supercell at one k-point, searched from several starting structures in PBEsol, corrected for its size, and set against HSE06's band edges", "program": "VASP 6.6.1, with our DFT code for the band edges and the permittivity, and pydefect 0.10.1 for the correction", "known_error": "Hydrogen's levels were 0.07 eV from measured ones on average in eight semiconductors; formation energies were 0.5 eV off for Schottky and Frenkel pairs, nearly all in halides, and a like calculation of neutral oxygen vacancies was 0.8 eV off."}, "notes": ["Charges from +1 to −1 were calculated, in a supercell of 84 atoms whose images lie 12.0 Å apart. There, at one mean-value k-point, away from Γ, VASP relaxed twelve defect structures with PBEsol, and then, with r²SCAN, the best at each charge that the defect held. A relaxation stops, often at its first step in the second functional, once it is predicted to gain under 4 meV more in the first or 8 meV in the second, and that gain is counted. One that runs out of steps may have up to 50 meV left. The size correction (after Kumagai and Oba) uses a static permittivity of 15.0 to 16.9 by axis.", "H₂ is taken as no richer than at 1000 K and 1 bar, and all else is at 0 K.", "Only its likeliest places were calculated, so a lower one may have been missed. Only the nearest neighbours are listed, so longer bonds may be left out.", "The remaining notes are on the crystal's structure and ground state.", "The gap in r²SCAN is typically 20 to 30% too narrow, by our tests."], "caution": "The crystal's structure or ground state is in some doubt; see the notes after the results.", "values": {"host_band_gap_eV": 1.56, "stable_charges": [1, -1], "transition_levels": [{"charges": "+1/-1", "above_valence_band_eV": 1.13, "below_conduction_band_eV": 0.43}], "formation_energy_with_fermi_level_at_valence_band_top_eV": {"+1": 0.19, "-1": 2.45}, "formation_energy_with_fermi_level_in_mid_gap_eV": 0.97, "growth_for_these_energies": {"favours_the_defect": "most", "chemical_potentials_from_elements_at_0_K_eV": {"H": -0.71}, "in_equilibrium_with": ["H₂ gas at 1000 K and 1 bar"]}}, "structure": {"cell": {"a": 11.985, "b": 4.072, "c": 13.081}, "sites": [["Ca", "4c", 0.0716, 0.25, 0.1043], ["Ca", "4c", 0.2732, 0.25, 0.2902], ["Ca", "4c", 0.3548, 0.25, 0.001], ["Al", "4c", 0.0568, 0.25, 0.7027], ["P", "4c", 0.0414, 0.25, 0.3506], ["P", "4c", 0.0976, 0.25, 0.8822], ["P", "4c", 0.24, 0.25, 0.6271]], "relaxed_in": "r²SCAN", "starting_structure": "a calculated one from the Alexandria database"}, "ground_state": {"method": "r²SCAN", "program": "our DFT code", "energy_above_hull_meV_per_atom": 0, "magnetic_order": "none"}, "notes_on_the_results": {"notes": ["Aligned by the mean electrostatic potential, HSE06's valence-band top lies 0.27 eV below r²SCAN's, and its conduction-band bottom 0.09 eV above r²SCAN's, whose gap is 1.20 eV with the supercell's settings. Unless it is said below, a deep level stays put while those edges move, so its depth changes by that edge's shift.", "The level (+1/−1) takes more than one electron at once (negative U), and there the charge 0 lies 0.41 eV higher by a hydrogen-like estimate.", "At a charge of +1, it has 1 P at 1.45 Å. At a charge of −1, it has 1 Al at 1.78 Å and 3 Ca at 2.19 to 2.30 Å.", "The remaining notes are on the crystal's structure and ground state.", "Learned potentials relaxed some other structures of this formula and put them higher, and DFT didn't calculate them, so one may still be lower."]}, "run_times": {"this_property": ["Our DFT code, r²SCAN single point (28 atoms, 20 k-points): 18 s on 4 vCPUs (AMD EPYC).", "Our DFT code, HSE06 single point (28 atoms, 24 k-points): 2.5 min on 32 vCPUs (AMD EPYC).", "Our DFT code, r²SCAN single point with band energies (28 atoms, 32 k-points, bands at 4 k-points): 25 s on 4 vCPUs (AMD EPYC).", "Our DFT code, r²SCAN DFPT Γ-point phonons, permittivity and Born charges with their ground state (28 atoms, 40 k-points, further k-points of its own for the field's response): 2.8 min on 16 vCPUs (AMD EPYC).", "pydefect, finite-size charge corrections, 12 runs: 2 to 3 s each on 4 vCPUs, summing to 30 s.", "Its runs, timed or not, include those on the perfect crystal, and any on an element, but not those behind its hull of competing phases."]}}